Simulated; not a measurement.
{"formula": "Sc3Ga4Ge2", "space_group": "P-62m", "property": "relaxed structure and formation energy", "method": {"name": "r²SCAN", "program": "dft", "known_error": "On alloys and other crystals with few anions or none in our tests, it missed measured formation enthalpies by 0.05 eV per atom and volumes by 1.5% on average. Its competing phases and elements may have used any of our builds. Put on one zero, their energies agreed within 0.13 meV per atom in nine of ten, but about one magnetic run in fifty ended in another state."}, "notes": ["A learned potential took the relaxation's first steps, and DFT finished it. No distortion of lower symmetry was looked for, except any that an order of spins or orbitals brings, so the crystal may be unstable against one.", "The hull is built from a list of measured and predicted phases of these elements, in the same method. Most of those were relaxed by a learned potential and then loosely by DFT, which in a few left the potential's cell as it was.", "In our tests the cohesive energies of 22 transition metals missed by 0.4 eV per atom on average, and a compound carries its elements' errors in proportion.", "The states at the Fermi level are averaged over about 0.1 eV.", "A label such as Ga1 counts that element's sites, in the structure's order.", "The formation energy is relative to hcp Sc (ferromagnetic in r²SCAN, unlike the real metal; the moments lower that metal by about 40 meV per Sc atom), α-Ga and diamond Ge.", "Our list of phases has no other structure of this formula, so none was compared."], "structure": {"cell": {"a": 6.891, "c": 3.903}, "sites": [["Sc", "3f", 0.3887, 0, 0], ["Ga", "1a", 0, 0, 0], ["Ga", "3g", 0.7365, 0, 0.5], ["Ge", "2d", "1/3", "2/3", 0.5]], "relaxed_in": "r²SCAN", "before_relaxation": {"source": "a calculated one from the Alexandria database", "space_group": "P-62m", "cell": {"a": 6.961, "c": 3.914}, "sites": [["Sc", "3f", 0.3888, 0, 0], ["Ga", "1a", 0, 0, 0], ["Ga", "3g", 0.7357, 0, 0.5], ["Ge", "2d", "1/3", "2/3", 0.5]]}}, "values": {"formation_energy_eV_per_atom": -0.551, "energy_above_hull_meV_per_atom": 84, "cohesive_energy_eV_per_atom": 4.02, "band_gap_eV": 0.0, "states_at_fermi_level_per_eV_per_atom": 0.39, "unenhanced_sommerfeld_coefficient_mJ_per_K2_per_mol_of_atoms": 0.93, "density_g_per_cm3": 5.78, "volume_Å3_per_atom": 17.84, "magnetic_order": "none", "dimensions_of_bonding": 3, "is_polar": false, "nearest_neighbours_Å": {"Ga–Ge": 2.57, "Ga–Ga": 2.67, "Sc–Ga": 2.68}, "neighbours": {"Sc": "7 Ga (1 at 2.68, 4 at 3.07 and 2 at 3.09 Å), 4 Ge at 2.89 Å and 4 Sc at 3.69 Å", "Ga1": "6 Ga at 2.67 Å and 3 Sc at 2.68 Å", "Ga2": "2 Ge at 2.57 Å, 4 Ga (2 at 2.67 and 2 at 3.15 Å) and 6 Sc (4 at 3.07 and 2 at 3.09 Å) [distorted cuboctahedron]", "Ge": "3 Ga at 2.57 Å and 6 Sc at 2.89 Å"}, "shortest_distances_of_other_pairs_Å": {"Ge–Ge": 3.9}, "lowest_mixture_of_other_formulas": [{"formula": "ScGa3", "space_group": "Pm-3m", "share_of_atoms": 0.593, "formation_energy_eV_per_atom": -0.513, "structure_is_from": "the Materials Project"}, {"formula": "ScGe", "space_group": "Cmcm", "share_of_atoms": 0.37, "formation_energy_eV_per_atom": -0.895, "structure_is_from": "the Materials Project"}, {"formula": "Ge", "share_of_atoms": 0.037}], "energy_above_that_mixture_meV_per_atom": 84}, "notes_on_the_results": {"notes": ["No lower state came from starting with parallel or opposed spins."]}, "run_times": {"relaxation_and_ground_state": ["The learned potential PET-MAD, first guess at the structure, which DFT may not use (9 atoms): 18 s on 4 vCPUs (AMD EPYC).", "r²SCAN single point, 11 runs: from 6 s (9 atoms, 324 k-points, light settings) to 23 s (18 atoms, 5×5×5 k-mesh, spin-polarised, light settings) on 4 vCPUs (AMD EPYC), summing to 2.5 min.", "r²SCAN single point, 3 runs (18 atoms, spin-polarised, light settings): from 16 s (162 k-points) to 20 s (180 k-points) on 16 vCPUs (AMD EPYC), summing to 53 s.", "r²SCAN relaxation (9 atoms, 360 k-points, 5 steps): 22 s on 4 vCPUs (AMD EPYC).", "r²SCAN single point with band energies (9 atoms, 360 k-points, bands at 144 k-points): 10 s on 16 vCPUs (AMD EPYC).", "Together these used 29 vCPU-minutes."]}}